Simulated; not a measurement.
{"formula": "KAgThCl6", "space_group": "P-31c", "property": "spin–orbit splittings at the band edges", "method": {"name": "r²SCAN with spin–orbit coupling", "program": "dft", "known_error": "In our tests on 11 semiconductors with no atom heavier than tellurium, r²SCAN's split-off energies were typically 5% under the measured ones (in Carrier and Wei, arXiv:cond-mat/0403409), while its gaps are usually too narrow, and its spin splittings have had only one test against measurement (Sakano et al., arXiv:1205.3005)."}, "notes": ["The bands, and so the gap, were made self-consistent with spin–orbit coupling, with no atom moved.", "The crystal has an inversion, which with time reversal keeps every level twofold, so no band's spins are split.", "Coordinates of k are in the reciprocal axes of the conventional cell.", "The remaining notes are on the crystal's structure and ground state.", "Another structure of this formula, one from our own calculations in space group P-3, lies 55 meV per atom below the crystal.", "r²SCAN+rVV10 puts Cu's and Ag's filled d levels too high, so such a compound's gap is typically 1 to 2 eV too narrow, and can close.", "With spin–orbit coupling a gap in r²SCAN+rVV10 is usually too narrow, so it needn't be nearer the real one than the gap without."], "structure": {"cell": {"a": 6.924, "c": 13.475}, "sites": [["K", "2b", 0, 0, 0], ["Ag", "2c", "1/3", "2/3", 0.25], ["Th", "2d", "2/3", "1/3", 0.25], ["Cl", "12i", 0.0058, 0.3624, 0.6335]], "relaxed_in": "r²SCAN+rVV10", "starting_structure": "a calculated one from the Alexandria database"}, "values": {"r²SCAN_gap_without_the_coupling_eV": 3.94, "r²SCAN_gap_with_the_coupling_eV": 3.82, "valence_top_at": "near k = (0.67, −0.33, 0.33)", "conduction_bottom_at": "Γ", "valence_spin_splitting_meV": 0, "valence_spin_splitting_coefficient_α_eV_Å": 0, "conduction_spin_splitting_meV": 0, "conduction_spin_splitting_coefficient_α_eV_Å": 0}, "ground_state": {"method": "r²SCAN+rVV10", "program": "dft", "energy_above_hull_meV_per_atom": 63, "magnetic_order": "none"}, "notes_on_the_results": {"notes": ["Without the coupling, neither edge is a threefold level that lies clear of the other bands, so no split-off energy is given."]}, "run_times": {"this_property": ["r²SCAN single point, 2 runs (18 atoms): 17 s (32 k-points) and 22 s (75 k-points) on 4 vCPUs (Intel Xeon).", "r²SCAN single point with band energies (18 atoms, 32 k-points, bands at 29 k-points): 14 s on 16 vCPUs (Intel Xeon).", "r²SCAN single point with band energies (18 atoms, 32 k-points, bands at 8 k-points): 16 s on 4 vCPUs (Intel Xeon).", "r²SCAN+SOC single point with band energies (18 atoms, 32 k-points, with a search for the band edges over many further k-points): 24 s on 16 vCPUs (Intel Xeon).", "Together these used 14 vCPU-minutes."]}}